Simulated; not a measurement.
{"material": "amorphous Dy₀.₆Si₀.₄O₁.₂₄N₀.₃₁ on GaN", "family": "amorphous insulators on GaN and silicon carbide", "design": {"channel": "GaN", "host": "Dy", "guest": "Si", "share": 0.4, "nitrogen": 0.2}, "what": "one cell of amorphous Dy₀.₆Si₀.₄O₁.₂₄N₀.₃₁", "formula": "Dy25N13O52Si17", "method": "Quenched from the melt with the learned potential PET-MAD, which also gave the vibrations, and relaxed with its cell in r²SCAN (our DFT code). The gap with vibrations is from one snapshot, so its difference from the gap at rest is noisy. A gap is at Γ. It passes over one filled level for every 20 anions, and up to as many empty ones that are spread over fewer than ten atoms. The optical permittivity is from r²SCAN in VASP.", "check_against_measurements": {"summary": "Barriers for holes were compared with 18 photoemission values from three groups, mostly of simple oxides on GaN. A change of insulator within one group's values was 0.63 eV off, against 1.03 eV for predicting no change, but among the metal oxides alone it was hardly better than predicting no change. Barriers for electrons failed the same check (1.6 eV off, no better than no change), and oxynitrides, the interface's own dipole and the other properties are unchecked.", "properties": {"barrier for holes": {"bar": "missed, with an error in a change of 0.63 eV, where 0.5 was allowed and predicting no change gives 1.03", "least_change_taken_as_resolved": "0.65 eV"}}, "failed": {"barrier for electrons": "an error in a change of 1.63 eV, against a bar of 0.50 and 1.60 for predicting no change"}}, "known_limit": "Against 12 measured cases on GaN and SiC, ten of this method's conduction edges were within about 0.8 eV, as often high as low. MgO's was about 3 eV too low, and that of an oxide of Al and Ti 1.5 eV too high. So a change in the barrier for electrons between insulators was no better than predicting none. Where our DFT code holds a lanthanide's 4f shell in the core, it uses pslibrary's PAW files with an added f projector. That projector was set by agreement with VASP, so a repeat in VASP isn't wholly independent.", "caveats": ["The learned potential treated Dy as Y. DFT has Dy with its 4f shell in the core, so the edges leave out any 4f levels.", "By our own rule, a cell is partly crystallised if its cations' strongest Bragg peak is over half a perfect crystal's. Glassy ones have 0.15 to 0.4 of it, and some lie between.", "The hybrid's gaps of these glasses can miss those of real films by about 2 eV either way. Silica's is 9.9 eV against a measured 8.9 (Afanas'ev and Stesmans, 2000), and MgO's barriers on GaN are 2.3 eV for holes and 0.1 for electrons, against a measured 1.2 and 2.8 (Supardan and colleagues, 2019)."], "quench_ps": 13.8, "partly_crystallised": false, "density_g_cm3": 6.368, "optical_permittivity_zz": 3.526, "gap_ev": {"r2scan": 3.974, "hse06": 4.846, "dielectric_dependent_pbe0": 5.864, "dielectric_dependent_pbe0_with_vibrations": 5.842}, "cations": {"Dy": {"anions_around": 6.68, "median_bond_angstrom": 2.329}, "Si": {"anions_around": 4.0, "median_bond_angstrom": 1.657}}, "largest_force_left_ev_angstrom": 0.043, "structure_from_learned_potential": {"lattice_angstrom": [[11.376, 0.0, 0.0], [0.0, 11.376, 0.0], [0.0, 0.0, 11.376]], "sites_fractional": [["O", 0.995, 0.4706, 0.3298], ["Si", 0.3285, 0.467, 0.4074], ["O", 0.5076, 0.3968, 0.8706], ["O", 0.4582, 0.7499, 0.3248], ["Dy", 0.7458, 0.6255, 0.7338], ["Dy", 0.5796, 0.3438, 0.5723], ["Dy", 0.1674, 0.1185, 0.0545], ["Dy", 0.2812, 0.7095, 0.289], ["Dy", 0.8827, 0.0373, 0.2968], ["Dy", 0.5093, 0.6398, 0.475], ["N", 0.8727, 0.0063, 0.7686], ["O", 0.8541, 0.1339, 0.9652], ["O", 0.728, 0.0036, 0.1775], ["O", 0.7307, 0.4005, 0.9343], ["O", 0.2113, 0.2198, 0.6629], ["O", 0.4583, 0.7872, 0.7252], ["O", 0.3631, 0.1408, 0.5012], ["Dy", 0.7548, 0.9292, 0.004], ["O", 0.8304, 0.6296, 0.16], ["O", 0.9117, 0.8021, 0.0226], ["O", 0.6673, 0.325, 0.3743], ["O", 0.2903, 0.8999, 0.629], ["O", 0.2715, 0.7317, 0.0861], ["Dy", 0.7631, 0.1361, 0.6352], ["O", 0.6375, 0.7798, 0.0772], ["N", 0.188, 0.7776, 0.863], ["O", 0.0963, 0.6451, 0.6432], ["O", 0.3643, 0.9097, 0.9572], ["O", 0.6934, 0.8361, 0.3858], ["N", 0.9097, 0.2512, 0.7597], ["O", 0.9908, 0.0802, 0.1348], ["O", 0.1176, 0.4491, 0.8366], ["Dy", 0.9371, 0.4273, 0.8972], ["Si", 0.6551, 0.859, 0.5227], ["Si", 0.9068, 0.6601, 0.0426], ["Si", 0.4964, 0.0725, 0.4747], ["O", 0.4964, 0.0313, 0.1122], ["N", 0.8888, 0.7648, 0.7277], ["O", 0.6405, 0.2449, 0.762], ["Si", 0.431, 0.9114, 0.6607], ["O", 0.4346, 0.2394, 0.1917], ["Dy", 0.2746, 0.7053, 0.6798], ["Si", 0.245, 0.8382, 0.9911], ["O", 0.9916, 0.362, 0.5523], ["O", 0.6078, 0.9276, 0.8933], ["O", 0.8508, 0.1387, 0.4564], ["O", 0.6755, 0.5628, 0.368], ["Si", 0.496, 0.5248, 0.7956], ["Dy", 0.233, 0.0561, 0.7531], ["N", 0.5115, 0.0619, 0.3293], ["Si", 0.8953, 0.356, 0.6569], ["Dy", 0.4071, 0.429, 0.1362], ["Dy", 0.281, 0.3507, 0.8257], ["N", 0.8343, 0.2327, 0.2082], ["O", 0.071, 0.0223, 0.3942], ["Dy", 0.6435, 0.1994, 0.1854], ["Si", 0.9817, 0.7224, 0.6145], ["O", 0.2715, 0.5014, 0.2708], ["Dy", 0.2003, 0.1561, 0.3603], ["O", 0.4748, 0.5868, 0.0593], ["O", 0.2533, 0.4189, 0.03], ["Dy", 0.6629, 0.5662, 0.0503], ["Si", 0.6304, 0.3123, 0.8867], ["O", 0.8319, 0.606, 0.9322], ["N", 0.4768, 0.4514, 0.3927], ["O", 0.0271, 0.5789, 0.0442], ["Si", 0.4224, 0.0985, 0.2151], ["Dy", 0.0972, 0.4193, 0.1729], ["O", 0.61, 0.4237, 0.1816], ["O", 0.5908, 0.1536, 0.542], ["Dy", 0.091, 0.5101, 0.4941], ["O", 0.7744, 0.333, 0.5802], ["N", 0.001, 0.8694, 0.5713], ["O", 0.8742, 0.4835, 0.7188], ["Dy", 0.0242, 0.8817, 0.8869], ["Dy", 0.8311, 0.6852, 0.346], ["Si", 0.8807, 0.9019, 0.6643], ["Dy", 0.2072, 0.5891, 0.9412], ["Dy", 0.5751, 0.8825, 0.2353], ["Dy", 0.8623, 0.3175, 0.3918], ["O", 0.9358, 0.8491, 0.3408], ["O", 0.5967, 0.6135, 0.8589], ["N", 0.3544, 0.5608, 0.8025], ["Si", 0.9389, 0.1264, 0.8363], ["Dy", 0.4836, 0.0726, 0.9185], ["O", 0.3063, 0.1691, 0.9065], ["N", 0.5206, 0.9309, 0.5378], ["Si", 0.0488, 0.8842, 0.4257], ["N", 0.0744, 0.0778, 0.8695], ["N", 0.3041, 0.5943, 0.4843], ["O", 0.154, 0.7961, 0.3942], ["O", 0.5661, 0.5175, 0.6656], ["Dy", 0.4983, 0.7693, 0.9327], ["O", 0.2874, 0.056, 0.22], ["O", 0.6561, 0.7293, 0.581], ["O", 0.4318, 0.0321, 0.7364], ["O", 0.7605, 0.9352, 0.5856], ["Si", 0.3083, 0.2654, 0.5691], ["O", 0.9224, 0.642, 0.5098], ["O", 0.1466, 0.9251, 0.0428], ["Si", 0.6083, 0.4436, 0.3233], ["Si", 0.9132, 0.1933, 0.0902], ["O", 0.4038, 0.3285, 0.6511], ["O", 0.5978, 0.2188, 0.9908], ["O", 0.1498, 0.2489, 0.2136], ["O", 0.9957, 0.3011, 0.0382], ["N", 0.25, 0.3469, 0.4577]]}, "structure_after_r2scan": {"lattice_angstrom": [[11.76, 0.162, 0.18], [0.162, 11.1, -0.076], [0.18, -0.076, 11.1]], "sites_fractional": [["O", 0.9896, 0.4895, 0.3228], ["Si", 0.335, 0.4664, 0.4128], ["O", 0.5078, 0.4011, 0.8938], ["O", 0.4601, 0.7557, 0.334], ["Dy", 0.7376, 0.6286, 0.7457], ["Dy", 0.5827, 0.3467, 0.5763], ["Dy", 0.1629, 0.1259, 0.0621], ["Dy", 0.2958, 0.7057, 0.287], ["Dy", 0.8824, 0.0266, 0.2914], ["Dy", 0.5066, 0.6484, 0.4926], ["N", 0.8743, 0.0118, 0.7731], ["O", 0.8575, 0.1504, 0.9616], ["O", 0.7251, 0.0092, 0.1734], ["O", 0.7266, 0.403, 0.9351], ["O", 0.2241, 0.2091, 0.6642], ["O", 0.4537, 0.7637, 0.6689], ["O", 0.3784, 0.1391, 0.4986], ["Dy", 0.7426, 0.9303, 0.9953], ["O", 0.8233, 0.622, 0.1633], ["O", 0.8998, 0.8078, 0.0327], ["O", 0.6699, 0.3256, 0.3746], ["O", 0.295, 0.9056, 0.614], ["O", 0.2851, 0.7358, 0.0673], ["Dy", 0.77, 0.1422, 0.633], ["O", 0.6422, 0.7798, 0.086], ["N", 0.173, 0.7872, 0.8549], ["O", 0.0947, 0.6372, 0.6492], ["O", 0.3494, 0.9139, 0.9244], ["O", 0.7146, 0.8428, 0.3834], ["N", 0.9111, 0.2582, 0.7525], ["O", 0.9865, 0.077, 0.1285], ["O", 0.1128, 0.4437, 0.8332], ["Dy", 0.9345, 0.4276, 0.8965], ["Si", 0.6679, 0.8604, 0.5225], ["Si", 0.8964, 0.6624, 0.0453], ["Si", 0.5097, 0.0784, 0.467], ["O", 0.4749, 0.988, 0.1088], ["N", 0.8836, 0.7636, 0.7376], ["O", 0.6412, 0.255, 0.7561], ["Si", 0.4332, 0.9058, 0.6387], ["O", 0.4362, 0.2255, 0.1526], ["Dy", 0.2688, 0.708, 0.6674], ["Si", 0.2405, 0.843, 0.9778], ["O", 0.9923, 0.3646, 0.5407], ["O", 0.5965, 0.9155, 0.8938], ["O", 0.8566, 0.1403, 0.4508], ["O", 0.6703, 0.5661, 0.3643], ["Si", 0.4905, 0.5307, 0.8093], ["Dy", 0.2397, 0.0416, 0.7644], ["N", 0.5206, 0.0765, 0.3163], ["Si", 0.8966, 0.3648, 0.6487], ["Dy", 0.4079, 0.4259, 0.1194], ["Dy", 0.2759, 0.3468, 0.8249], ["N", 0.8317, 0.2402, 0.205], ["O", 0.0695, 0.0095, 0.3881], ["Dy", 0.6474, 0.2027, 0.1892], ["Si", 0.9789, 0.7136, 0.6258], ["O", 0.2812, 0.4957, 0.2719], ["Dy", 0.1913, 0.1518, 0.3777], ["O", 0.4777, 0.6002, 0.0929], ["O", 0.2477, 0.4258, 0.029], ["Dy", 0.6623, 0.5668, 0.0613], ["Si", 0.6317, 0.3116, 0.8908], ["O", 0.8231, 0.6094, 0.9344], ["N", 0.4797, 0.4497, 0.405], ["O", 0.0172, 0.5831, 0.0386], ["Si", 0.4224, 0.0909, 0.2064], ["Dy", 0.099, 0.424, 0.1702], ["O", 0.6012, 0.4157, 0.181], ["O", 0.6026, 0.1533, 0.537], ["Dy", 0.0939, 0.514, 0.485], ["O", 0.7781, 0.3442, 0.5764], ["N", 0.9987, 0.861, 0.573], ["O", 0.8753, 0.4928, 0.7194], ["Dy", 0.0173, 0.8946, 0.9038], ["Dy", 0.8376, 0.6711, 0.3537], ["Si", 0.8816, 0.9007, 0.6693], ["Dy", 0.1899, 0.5931, 0.9287], ["Dy", 0.5836, 0.8814, 0.2502], ["Dy", 0.862, 0.3241, 0.3843], ["O", 0.94, 0.8356, 0.3363], ["O", 0.5809, 0.6252, 0.8754], ["N", 0.3503, 0.5607, 0.8087], ["Si", 0.9422, 0.1342, 0.8327], ["Dy", 0.4783, 0.0697, 0.9169], ["O", 0.3029, 0.1674, 0.9119], ["N", 0.5332, 0.9311, 0.5223], ["Si", 0.0468, 0.8699, 0.4225], ["N", 0.0737, 0.0863, 0.8694], ["N", 0.3069, 0.5996, 0.4869], ["O", 0.1492, 0.7736, 0.3913], ["O", 0.5669, 0.519, 0.68], ["Dy", 0.4848, 0.7722, 0.9801], ["O", 0.2898, 0.064, 0.2336], ["O", 0.6703, 0.7273, 0.5791], ["O", 0.4384, 0.0206, 0.7301], ["O", 0.7637, 0.9376, 0.5927], ["Si", 0.3195, 0.2614, 0.5714], ["O", 0.9266, 0.6323, 0.5179], ["O", 0.1498, 0.9299, 0.0497], ["Si", 0.6043, 0.4447, 0.3257], ["Si", 0.9146, 0.198, 0.0887], ["O", 0.4077, 0.3265, 0.6566], ["O", 0.61, 0.2024, 0.985], ["O", 0.1318, 0.2486, 0.233], ["O", 0.004, 0.3025, 0.0415], ["N", 0.2577, 0.3467, 0.4638]]}, "run_times": ["r²SCAN and HSE06 on the channel's crystal in our DFT code (4 atoms): 11 s on 16 vCPUs (Intel Xeon).", "melt, quench and vibrations of the glass with PET-MAD, 6 runs (107 atoms): 843 to 2,946 s each on 4 vCPUs (AMD EPYC, Intel Xeon).", "r²SCAN relaxation of the glass in our DFT code, 6 runs (107 atoms): 117 to 665 s each on 16 vCPUs (AMD EPYC, Intel Xeon).", "levels of the glass in our DFT code, once with HSE06 and twice with dielectric-dependent PBE0, 6 runs (107 atoms): 347 to 951 s each on 16 vCPUs (Intel Xeon).", "melt and quench of the insulator on the channel with PET-MAD, 10 runs (291 atoms): 682 to 3,640 s each on 16 vCPUs (AMD EPYC, Intel Xeon).", "r²SCAN relaxation of the stack in our DFT code, 10 runs (381 atoms): 353 to 1,238 s each on 16 vCPUs (AMD EPYC, Intel Xeon)."]}